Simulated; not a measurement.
{"formula": "YFeRh4Ga2", "space_group": "P4/mmm", "property": "surface energy and work function", "of": {"face": "(1 1 2)", "termination": "2 Rh, with YFeGa2 at 0.11 Å beneath it as cut"}, "method": {"name": "r²SCAN on a slab", "program": "dft", "known_error": "In our r²SCAN tests on four faces of Fe and Ni, work functions were 0.25 to 1.0 eV too low, and Fe's mean surface energy matched measurement; other magnets' are untested."}, "notes": ["The slab was started in the crystal's magnetic order, and no other was tried at the face.", "The surface stress is rough: in our test on one face of a metal, it went from 0.8 to 1.9 N/m with the mesh and the thickness.", "The moments are sizes, for each element's outermost atoms, however deep those lie. Each is within a sphere whose radius is about 0.4 of its atom's shortest bond, so a change in that bond at the face changes the value by that alone.", "The cut breaks 14.8 Rh–Ga (2.59 to 2.79 Å), 11.1 Rh–Rh (2.91 to 3.04 Å), 7.4 Fe–Rh (2.59 Å), 7.4 Y–Rh (2.79 Å), 3.7 Fe–Ga (3.04 Å) and 3.7 Y–Ga (3.04 Å) bonds per nm², for the two new faces together.", "The slab is bare and stoichiometric. A learned potential (PET-OMat) chose its cut and starting positions, from which r²SCAN relaxed it. A reconstruction may have been missed, and no other thickness was tried.", "The remaining notes are on the crystal's structure and ground state.", "r²SCAN puts the magnetic metals Cr, Fe and Co too low in energy beside many of their compounds, so one that has been made can seem unstable, most of all where that element is among its competing phases.", "r²SCAN can give a metal moments that are too large, or that the real one lacks, and can choose the wrong order."], "caution": "The crystal's structure or ground state is in some doubt; see the notes after the results.", "values": {"surface_energy_J_per_m2": 1.65, "work_function_eV": 4.06, "tensile_surface_stress_averaged_over_directions_N_per_m": 2.9, "outer_atoms_move_out_from_slab_middle_A": {"Rh": -0.23}, "moment_within_spheres_of_topmost_atoms_μB": {"Rh": 0.2, "Fe": 3.42}, "their_moment_within_spheres_in_the_crystal_μB": {"Rh": 0.34, "Fe": 3.39}}, "structure": {"cell": {"a": 4.295, "c": 6.468}, "sites": [["Y", "1a", 0, 0, 0], ["Fe", "1d", 0.5, 0.5, 0.5], ["Rh", "4i", 0, 0.5, 0.2749], ["Ga", "1b", 0, 0, 0.5], ["Ga", "1c", 0.5, 0.5, 0]], "relaxed_in": "r²SCAN", "starting_structure": "a calculated one from the Open Quantum Materials Database", "slab": {"atoms": 40, "thickness_A": 11.1, "surface_cell": {"a": 6.07, "b": 8.87, "gamma": 90.0}}}, "ground_state": {"method": "r²SCAN", "program": "dft", "energy_above_hull_meV_per_atom": 35, "magnetic_order": "ferromagnetic", "kind_of_order_is_decided_in_this_method": false}, "notes_on_the_results": {"notes": ["The remaining notes are on the crystal's structure and ground state.", "The magnetic order is undecided, since the lowest states are too close to rank with confidence."]}, "run_times": {"this_property": ["The learned potential PET-OMat, first guess at the structure, which DFT may not use (8 atoms): 9 s on 4 vCPUs (AMD EPYC).", "The learned potential PET-OMat, screening and relaxations of candidate slabs, 3 runs (at most 96 atoms): from 20 s (1 face) to 4.1 min (13 faces) on 16 vCPUs, summing to 4.9 min.", "r²SCAN relaxation in a fixed cell, 4 runs (spin-polarised, cell with vacuum): from 45 s (32 atoms, 36 k-points, 5 steps) to 3.4 min (40 atoms, 30 k-points, 4 steps) on 16 vCPUs, summing to 6.3 min.", "r²SCAN single point, 8 runs (spin-polarised): from 19 s (16 atoms, 891 k-points) to 3.0 min (24 atoms, 117 k-points, cell with vacuum) on 16 vCPUs, summing to 8.8 min.", "Together these used 5.4 vCPU-hours.", "These runs were for 4 cuts of its faces together."]}}